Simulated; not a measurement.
{"formula": "Dy2O3", "space_group": "Ia-3", "property": "point defect", "of": {"defect": "Si on Dy's site", "site": ["Dy", "24d", 0.2825, 0, 0.25]}, "method": {"name": "DD-RSH-CAM supercell at one k-point, with the atoms relaxed from where r²SCAN left them after a search in PBEsol, and corrected for its size, with r²SCAN's changes of energy in a larger supercell of 160 atoms", "program": "VASP 6.6.1, with our DFT code for the band gap and the permittivities, and pydefect 0.10.1 for the correction", "known_error": "This sort of defect wasn't checked systematically, but donors' levels deeper than 0.1 eV were 0.4 eV from measured ones on average, and anion vacancies' 0.2 eV; those tests had no larger supercell and no relaxation in the hybrid. This method failed a later check on impurities of many sorts, though it would have passed without the cases in Ge. It missed 6 of 24 measured levels, and we allowed at most a fifth. With each missed one put at a band edge, it was off by 19% of the gap on average, and a guess of mid-gap by 28%. That leaves out 82 more, which it hadn't settled or hadn't been run for. Of the 17 in hosts other than Ge it missed 3, and was off by 14%, against that guess's 25%."}, "notes": ["Only the nearest neighbours are listed, so longer bonds may be left out. An element's sites are numbered in the order in which the structure lists them.", "In our tests on nine oxides of Zn, Cd or main-group metals, DD-RSH-CAM's gap was always wider than the measured one, by 0.7 eV on average. So this gap may be too wide, and levels may lie nearer one edge or both than is given.", "The remaining notes are on the crystal's structure and ground state.", "Dy is calculated as trivalent, with its 4f electrons held in the core, so their moment and levels are left out. Its PAW file is pslibrary's, regenerated with an added f projector that was set by agreement with VASP.", "The gap in r²SCAN is usually too narrow, but the 4f levels that are left out, above all Pr's and Tb's, can really lie inside a wide gap, and make the real one narrower still."], "caution": "Some of these results are doubtful; see the notes after them.", "values": {"host_band_gap_eV": 6.91, "stable_charges": null, "transition_levels": [{"charges": "+1/-2", "above_valence_band_eV": null, "below_conduction_band_eV": null}, {"charges": "-2/-3", "above_valence_band_eV": 6.71, "below_conduction_band_eV": 0.2}]}, "structure": {"cell": {"a": 10.598}, "sites": [["Dy", "8a", 0, 0, 0], ["Dy", "24d", 0.2825, 0, 0.25], ["O", "48e", 0.0986, 0.141, 0.6295]], "relaxed_in": "r²SCAN", "starting_structure": "a calculated one from the Materials Project"}, "ground_state": {"method": "r²SCAN", "program": "our DFT code", "energy_above_hull_meV_per_atom": 0, "magnetic_order_without_4f_moments": "none"}, "notes_on_the_results": {"notes": ["Charges from +1 to −3 were calculated, in a supercell of 80 atoms whose images lie 10.6 Å apart. There, at one mean-value k-point, away from Γ, VASP relaxed 35 defect structures with PBEsol, and then, with r²SCAN, the best at each charge that the defect held. A relaxation stops, often at its first step in the second functional, once it is predicted to gain under 4 meV more in the first or 8 meV in the second, and that gain is counted. One that runs out of steps may have up to 50 meV left. The size correction (after Kumagai and Oba) uses a static permittivity of 12.8. Each of two sites of Dy had its own search through the charges. The numbers here are for the site Dy2, on which the defect costs least in r²SCAN, to within 0.05 eV, at a charge of 0.", "VASP then relaxed the perfect cell and six of the defect's structures in DD-RSH-CAM, on the same lattice. The perfect cell's atoms moved by up to 0.02 Å, which gained 0.08 eV, and the defect's structures were given the same moves beforehand. The valence-band top is the perfect cell's highest level, moved by r²SCAN's step from its k-point to the true top. The gap of 6.91 eV is DD-RSH-CAM's by our DFT code on r²SCAN's structure, plus the 0.02 eV by which relaxing widened it at the cell's k-point. The 4f electrons of Dy are held in the core, so any band edge, level or trapping that they would bring is left out. DD-RSH-CAM's share of exact exchange falls from 100% at short range to 26% at long range, which is the inverse of the crystal's electronic permittivity, and is half way between at 0.4 Å.", "The study in r²SCAN has these doubts. At a charge of 0 the electron is loosely trapped. In our tests such ones came out up to 1.1 eV deeper than in HSE06, so that charge's energy and levels aren't settled. The closed shell at a charge of −1 came out unstable beside a stable open one, from whose structure it wasn't started. So a lower form or spin of it may have been missed, and its energy and levels aren't settled. Whether a charge more negative than 0 is stable isn't known, since that turns on an energy that this method can't give. The hybrid started only from its structures, so a level beside a charge of −1 isn't settled here either.", "With r²SCAN, VASP also relaxed the states that are stable or nearly so in a larger supercell, of 160 atoms whose images lie 15.0 Å apart, and corrected them likewise. That changed their energies by −0.02 eV at +1, −0.04 eV at 0, +0.02 eV at −1, +0.03 eV at −2 and +0.04 eV at −3. DD-RSH-CAM wasn't run in that cell, and its energies at those charges are given the same changes.", "As the Fermi level rises through the gap, the defect's charge seems to go from +1 to −2, then −3. (+1/−2) isn't settled, and came out 5.86 eV above the valence-band top and 1.05 eV below the conduction-band bottom. It takes more than one electron at once (negative U), and there the charge 0 lies 0.07 eV higher and −1 lies 0.17 eV higher. (−2/−3) lies 6.71 eV above the valence-band top and 0.20 eV below the conduction-band bottom.", "Counting from the valence-band top, the study from r²SCAN's energies, in HSE06's gap of 5.5 eV, has (+1/0) at 4.62 eV; (0/−2) unsettled at 4.98 eV. That puts (+1/0) 0.86 eV below HSE06's conduction-band bottom. That study's energy at a charge of 0 isn't plain r²SCAN's, whose self-interaction tends to spread a carrier. The trapped electron's energy is taken from its orbital, as calculated in the same structure without that carrier. Not all of that study's levels are settled.", "At a charge of +1, it has 4 O at 1.67 Å, where Dy had 6 O at 2.26 to 2.31 Å (of which 2 O are now 2.99 Å away), and lies 0.4 Å off the site, and 2 O atoms have moved 0.8 Å towards the defect's site. At a charge of −2, with one unpaired electron and 43% of the atoms' spin on one Si, it has 2 O at 1.70 Å, where Dy had 6 O at 2.26 to 2.31 Å (of which 4 O are now 3.02 to 3.66 Å away), and lies 1.1 Å off the site. At a charge of −3, it has 2 O at 1.79 Å, where Dy had 6 O at 2.26 to 2.31 Å (of which 4 O are now 3.02 to 3.65 Å away), and lies 1.0 Å off the site, and one O atom has moved 0.8 Å away from the defect's site.", "The defect's own relaxation in DD-RSH-CAM gained 0.12 eV at +1, 0.11 eV at 0, 0.16 eV at −1, 0.12 eV at −2 and 0.10 eV at −3. With self-interaction taken out, the study in r²SCAN traps an electron 0.86 eV from the conduction-band bottom, at a charge of 0. Methods can differ by half an eV or more on such a carrier, even on one structure.", "The following capture's numbers are only for information, and aren't settled, since one of its two states isn't counted as stable. At a charge of −2 the defect can capture a hole from the valence-band top, which frees 5.69 eV. The atoms then move, by 4.3 amu^½ Å in mass-weighted distance, and give 0.96 eV to phonons, so the emission peaks at 4.74 eV. Of that relaxation, 0.32 eV is the correction for the cell's size, mostly for the ions' polarisation beyond it. The motion and its forces are only those within the cell. By the forces that set off that motion, the phonons' mean energy is 71 meV, and so the Huang–Rhys factor is 13. That makes the band 0.61 eV wide at half its height in the cold, and 0.65 eV at 300 K. The two states' parabolas cross 5.9 eV up, which is the classical barrier to capture without light. Any error in DD-RSH-CAM's gap passes into these energies. This capture is at the level (−1/−2), 5.69 eV above the valence-band top and 1.22 eV below the conduction-band bottom. That isn't among the levels above, since the state at a charge of −1 misses being stable by 0.17 eV where it comes nearest. In that state, it has 2 O at 1.66 Å, where Dy had 6 O at 2.26 to 2.31 Å (of which 4 O are now 3.01 to 3.11 Å away), and lies 0.7 Å off the site.", "That near the conduction-band bottom, and at so high a charge, (−2/−3) may not lie in the gap at all, given the error of the correction for the cell's size.", "The levels on the other site are only for information, and are from r²SCAN's energies in the first supercell, counted from HSE06's valence-band top. On Dy1 it costs 0.92 eV more in mid-gap, and has (+1/−1) at 4.39 eV.", "This defect has settled charges or levels only in DD-RSH-CAM, so no other functional confirms them.", "The remaining notes are on the crystal's structure and ground state.", "Only estimates put some other structures of this formula higher, so one may still be lower. They rest partly on a stored DFT result in VASP's r²SCAN+rVV10, shifted by a fit to the scale of our DFT code's r²SCAN, and partly on a structure that a learned potential relaxed, and DFT didn't."]}, "run_times": {"this_property": ["Our DFT code, r²SCAN DFPT permittivity and Born charges with their ground state (40 atoms, 3×3×3 k-mesh): 87 s on 16 vCPUs (AMD EPYC).", "Our DFT code, RPA@r²SCAN dielectric matrix at one q-point with its ground state (40 atoms, 1 k-point, 2,483 empty bands, 100 eV screening cutoff): 50 s on 16 vCPUs (AMD EPYC).", "Our DFT code, DD-RSH-CAM single point (40 atoms, 2×2×2 k-mesh): 90 s on 16 vCPUs (AMD EPYC).", "Our DFT code, DD-RSH-CAM's screened stand-in single point with band energies (40 atoms, 2×2×2 k-mesh, bands at 2 k-points): 3.1 min on 16 vCPUs (AMD EPYC).", "Our DFT code, r²SCAN single point (40 atoms, 3×3×3 k-mesh): 10 s on 4 vCPUs (AMD EPYC).", "Our DFT code, HSE06 single point with band energies (40 atoms, 2×2×2 k-mesh, bands at 2 k-points): 2.6 min on 16 vCPUs (AMD EPYC).", "Our DFT code, r²SCAN single point with band energies (40 atoms, 32 k-points, bands at 4 k-points): 18 s on 4 vCPUs (AMD EPYC).", "Our DFT code, r²SCAN DFPT Γ-point phonons, permittivity and Born charges with their ground state (40 atoms, 3×3×3 k-mesh): 9.3 min on 16 vCPUs (AMD EPYC).", "pydefect, finite-size charge corrections, 54 runs: 2 to 4 s each on 4 vCPUs (AMD EPYC), summing to 2.3 min.", "Its runs, timed or not, include those on the perfect crystal, and the semilocal search for the defect's structures."]}}